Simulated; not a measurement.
{"formula": "CuPSe", "space_group": "Pnma", "property": "surface energy and work function", "of": {"face": "(0 1 0)", "termination": "CuPSe, with CuPSe at 1.86 Å beneath it as cut"}, "method": {"name": "r²SCAN on a slab", "program": "dft", "known_error": "In our r²SCAN tests, work functions were 0.2 eV too low on average and up to 0.7 (37 faces of 16 crystals), and five elements' mean surface energies within 21% of measurement; compounds' are untested."}, "notes": ["The surface stress is rough: in our test on one face of a metal, it went from 0.8 to 1.9 N/m with the mesh and the thickness.", "The cut breaks 6.4 Cu–Se (2.40 Å) and 3.2 P–P (2.33 Å) bonds per nm², for the two new faces together.", "The slab is bare and stoichiometric. A learned potential (PET-OMat) chose its cut and starting positions, from which r²SCAN relaxed it. A reconstruction may have been missed, and no other thickness was tried.", "The remaining notes are on the crystal's structure and ground state.", "r²SCAN puts Cu's and Ag's filled d levels too high, so such a compound's gap is typically 0.6 to 1.1 eV too narrow, and can close."], "values": {"surface_energy_J_per_m2": 0.41, "work_function_eV": 5.27, "tensile_surface_stress_averaged_over_directions_N_per_m": 0.8, "outer_atoms_move_out_from_slab_middle_A": {"Cu": -0.5, "P": -0.16, "Se": 0.22}}, "structure": {"cell": {"a": 11.521, "b": 3.723, "c": 5.409}, "sites": [["Cu", "4c", 0.1551, 0.25, 0.1083], ["P", "4c", 0.0109, 0.25, 0.3727], ["Se", "4c", 0.336, 0.25, 0.3279]], "relaxed_in": "r²SCAN", "starting_structure": "a guess, made by putting other elements into another crystal's structure, and relaxing or resizing it with learned potentials", "slab": {"atoms": 36, "thickness_A": 11.2, "surface_cell": {"a": 5.41, "b": 11.52, "gamma": 90.0}}}, "ground_state": {"method": "r²SCAN", "program": "dft", "energy_above_hull_meV_per_atom": 6, "magnetic_order": "none"}, "run_times": {"this_property": ["The learned potential PET-OMat, first guess at the structure, which DFT may not use (12 atoms): 10 s on 4 vCPUs (AMD EPYC).", "The learned potential PET-OMat, screening and relaxations of candidate slabs, 3 runs (at most 112 atoms): from 53 s (1 face) to 5.0 min (13 faces) on 16 vCPUs (AMD EPYC), summing to 6.9 min.", "r²SCAN relaxation in a fixed cell, 3 runs (cell with vacuum): from 19 s (12 atoms, 70 k-points, 6 steps) to 1.8 min (48 atoms, 24 k-points, 7 steps) on 16 vCPUs (AMD EPYC), summing to 3.0 min.", "r²SCAN single point (12 atoms, 150 k-points, cell with vacuum): 58 s on 4 vCPUs (AMD EPYC).", "r²SCAN single point, 5 runs: from 20 s (12 atoms, 900 k-points) to 62 s (48 atoms, 45 k-points, cell with vacuum) on 16 vCPUs (AMD EPYC), summing to 3.0 min.", "Together these used 3.5 vCPU-hours.", "These runs were for 3 cuts of its faces together."]}}